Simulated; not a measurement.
{"formula": "Ag2ZnI3Br", "space_group": "Pmn2_1", "property": "orbital make-up of the electronic states", "method": {"name": "r²SCAN+rVV10, with Löwdin's projections of the states", "program": "our DFT code", "known_error": "In our tests on 61 crystals, our DFT code and VASP agreed within 0.05 eV on a centre and 1 point on a share nine times in ten, but another choice of orbitals often changes a share by 10 to 60% of itself, and typically moves a centre by 0.1 eV, or by 0.3 for an early metal's d and 0.7 for a metal's p."}, "notes": ["Our DFT code projects the states on free atoms' orbitals, made orthogonal by Löwdin's method, and our own script averages over energy, so counts and shares are approximate.", "A shell's centre is the mean energy of the middle 80% of its filled states, over all its element's atoms, and its marks are the means around their 10% and 90% points. Its count includes its share of the bonds, so a formally empty shell has one too.", "In our tests against measurement (in arXiv:1505.05245 and arXiv:2007.11150), r²SCAN put the d states of Zn and Cd 1.6 to 3.2 eV too high.", "Energies are from the valence-band top, and states are counted down to −12 eV, or −17 for Zn 3d, I 5p and Br 4p. A shell may have gaps between its marks, so its centre is a mean and needn't be a level. Weight in a distant band can pull a mark far out, and the centre too.", "The shares of the highest filled and the lowest empty state are means over any states that are degenerate with them. Those within 0.3 eV can differ, since a flatter band nearby can outweigh that state.", "These states are calculated without spin–orbit coupling, which would split Br 4p and I 5p.", "The remaining notes are on the crystal's structure and ground state.", "r²SCAN+rVV10 puts Cu's and Ag's filled d levels too high, so such a compound's gap is typically 1 to 2 eV too narrow, and can close.", "With spin–orbit coupling a gap in r²SCAN+rVV10 is usually too narrow, so it needn't be nearer the real one than the gap without."], "caution": "Some of these results are doubtful; see the notes after them.", "structure": {"cell": {"a": 8.572, "b": 7.631, "c": 7.092}, "sites": [["Ag", "4b", 0.2457, 0.1859, 0], ["Zn", "2a", 0, 0.6809, 0.0094], ["I", "2a", 0, 0.3763, 0.8391], ["I", "4b", 0.2582, 0.8287, 0.8957], ["Br", "2a", 0, 0.6483, 0.3485]], "relaxed_in": "r²SCAN+rVV10", "starting_structure": "a calculated one, made by putting other elements into a structure from the Materials Project or the Crystallography Open Database and relaxing it with the learned potential PET-OMat"}, "values": {"filled_shells": {"Ag 4d": {"electrons_per_atom": 9.9, "centre_eV": -2.66, "lower_mark_eV": -3.7, "upper_mark_eV": -1.0}, "Zn 3d": {"electrons_per_atom": 10.0, "centre_eV": -6.54, "lower_mark_eV": -6.6, "upper_mark_eV": -6.3}, "I 5p": {"electrons_per_atom": 5.5, "centre_eV": -2.13, "lower_mark_eV": -4.1, "upper_mark_eV": -0.5}, "Br 4p": {"electrons_per_atom": 5.6, "centre_eV": -2.65, "lower_mark_eV": -4.4, "upper_mark_eV": -0.8}}, "shares_within_0.3_eV_of_the_valence_band_top_percent": {"I 5p": 65, "Ag 4d": 24, "Br 4p": 9, "Zn 3d": 1, "the rest": 2}, "shares_within_0.3_eV_of_the_conduction_band_bottom_percent": {"I 5p": 12, "Br 4p": 3, "the rest": 85}, "shares_of_the_highest_filled_state_percent": {"I 5p": 59, "Ag 4d": 23, "Br 4p": 16, "Zn 3d": 1, "the rest": 1}, "shares_of_the_lowest_empty_state_percent": {"I 5p": 8, "Br 4p": 2, "the rest": 89}}, "ground_state": {"method": "r²SCAN+rVV10", "program": "our DFT code", "energy_above_hull_meV_per_atom": 26, "magnetic_order": "none"}, "notes_on_the_results": {"notes": ["The rest of the states lies in shells that aren't named, such as most elements' outer s, or in no orbital, as between the atoms. At the conduction-band bottom it is so large that the named shells are a poor description. Most metals' empty p shells aren't projected on, so their neighbours' counts and shares take in part of that weight."]}, "run_times": {"this_property": ["Our DFT code, r²SCAN+rVV10 single point with density of states (14 atoms, 48 k-points, 448-point k-mesh for the density of states): 1.9 min on 16 vCPUs (Intel Xeon)."]}}